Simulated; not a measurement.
{"formula": "YRhCu", "space_group": "Cmcm", "property": "electric field gradients and quadrupole couplings", "method": {"name": "r²SCAN", "program": "dft", "known_error": "In our tests on 74 crystals, 83 quadrupole couplings of various elements lay typically 10% from the measured ones, and within 25% four times in five, though small ones can be far off."}, "notes": ["The gradients are for atoms at rest. Vzz is the tensor's principal value of largest size. A coupling is the size of eQVzz/h, for the isotope's tabulated quadrupole moment Q (Stone, IAEA, INDC(NDS)-0833, 2021)."], "caution": "Some of these results are doubtful; see the notes after them.", "values": {"sites": {"Y": {"Vzz_1e21_V_per_m2": 4.61, "asymmetry": 0.85}, "Rh": {"Vzz_1e21_V_per_m2": 9.96, "asymmetry": 0.39}, "Cu": {"Vzz_1e21_V_per_m2": 5.45, "asymmetry": 0.08, "Vzz_axis": "at 87° to its shortest bond (to Rh)", "isotope": "63Cu", "quadrupole_coupling_size_MHz": 29.0, "highest_NQR_line_MHz": 14.5}}}, "structure": {"cell": {"a": 4.152, "b": 9.631, "c": 5.341}, "sites": [["Y", "4c", 0, 0.2977, 0.25], ["Rh", "4c", 0, 0.5894, 0.25], ["Cu", "4a", 0, 0, 0]], "relaxed_in": "r²SCAN", "starting_structure": "a calculated one from the Alexandria database"}, "ground_state": {"method": "r²SCAN", "program": "dft", "energy_above_hull_meV_per_atom": 47, "magnetic_order": "none"}, "notes_on_the_results": {"notes": ["Among the atoms of Cu, Vzz lies along 2 different directions.", "By Löwdin's projections, Cu's d orbitals hold 9.72 electrons, and dxy + dx²−y² − (dxz + dyz)/2 − dz² is −0.03, with z along the axis of Vzz. These counts move charge from anions to cations, so they compare only between sites with like neighbours, and to about 0.03 electron. A positive imbalance makes Vzz more positive, but uneven p orbitals, which aren't counted, often outweigh it.", "At Y and Rh, a coarser mesh of k-points may change the gradient by up to a quarter, or by 0.04 × 10²¹ V/m² where it is small.", "Where the asymmetry is near 1, Vzz's sign and axis say little."]}, "run_times": {"this_property": ["r²SCAN single point with electric field gradients (6 atoms, 3,960 k-points): 20 s on 16 vCPUs (AMD EPYC).", "r²SCAN single point with electric field gradients (6 atoms, 1,620 k-points): 31 s on 4 vCPUs (AMD EPYC).", "r²SCAN single point (6 atoms, 900 k-points): 30 s on 4 vCPUs (AMD EPYC).", "Together these used 9.4 vCPU-minutes."]}}